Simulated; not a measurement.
{"series": "ZnO with 12 Mg on cation sites, in a cell of 48 formula units, stress-free", "what_changes": "the dopants' arrangement", "about": "These values are gathered from the members' own records, and the series may have further members that aren't given here. A pair of members is compared in the methods that have both. The methods disagree on it if two put it in opposite orders, each by more than any stated margin, and it's otherwise too close to tell if one is within that margin. Signs are counted likewise. A percentage is null where the mean size is within the margin. Agreement between methods doesn't show that they're right.", "quantities": [{"quantity": "the rock salt phase's energy over the wurtzite phase's, in meV per formula unit", "methods_and_checks": ["DFT, from structures that the learned potential PET-MAD proposed. Each semilocal functional has its own relaxations, and any other method is a single point on those of r²SCAN+rVV10. Rock salt's cations are always quasi-random. The nearest checks against measurements follow, for r²SCAN+rVV10. The dopant's share past which rock salt is lower than wurtzite, against where it first appears in films: 33% off on 4 values (mark 25%). This missed our marks. It's 49% against 35 to 40% in AlScN, 37% against 58% in ZnMgO, and 19% against 30% in AlCrN."], "members": [{"member": "in quasi-random arrangement 1", "r²SCAN+rVV10": 50.1, "r²SCAN": 100.8, "PBEsol": 111.2, "LDA": 92.7, "HSE06": 153.9}, {"member": "in quasi-random arrangement 2", "r²SCAN+rVV10": 50.0, "r²SCAN": 100.7, "PBEsol": 111.0, "LDA": 92.6, "HSE06": 153.9}, {"member": "in quasi-random arrangement 3", "r²SCAN+rVV10": 49.5, "r²SCAN": 100.1, "PBEsol": 110.3, "LDA": 91.8, "HSE06": 153.3}, {"member": "in quasi-random arrangement 4", "r²SCAN+rVV10": 50.1, "r²SCAN": 100.7, "PBEsol": 111.1, "LDA": 92.7, "HSE06": 153.8}, {"member": "filling adjacent basal planes in turn", "r²SCAN+rVV10": 46.8, "r²SCAN": 97.2, "PBEsol": 106.2, "LDA": 87.5, "HSE06": 150.1}, {"member": "confined to every second basal plane", "r²SCAN+rVV10": 49.4, "r²SCAN": 100.0, "PBEsol": 110.2, "LDA": 91.6, "HSE06": 153.1}, {"member": "filling whole columns along c", "r²SCAN+rVV10": 50.0, "r²SCAN": 100.6, "PBEsol": 111.2, "LDA": 92.7, "HSE06": 153.6}], "agreement": {"margin": 2.0, "all methods": {"on_each_member's_sign": {"agree": 7, "disagree": 0}, "on_each_pair's_order": {"agree": 6, "disagree": 0, "too_close_to_tell": 15}}, "r²SCAN against r²SCAN+rVV10": {"on_each_member's_sign": {"agree": 7, "disagree": 0}, "on_each_pair's_order": {"agree": 6, "disagree": 0, "too_close_to_tell": 15}, "mean_difference": 50.6, "mean_absolute_difference_as_percent_of_the_mean_size": 102.4, "mean_absolute_difference_in_changes_between_members_as_percent_of_their_mean_size": null}, "PBEsol against r²SCAN+rVV10": {"on_each_member's_sign": {"agree": 7, "disagree": 0}, "on_each_pair's_order": {"agree": 6, "disagree": 0, "too_close_to_tell": 15}, "mean_difference": 60.8, "mean_absolute_difference_as_percent_of_the_mean_size": 123.0, "mean_absolute_difference_in_changes_between_members_as_percent_of_their_mean_size": null}, "LDA against r²SCAN+rVV10": {"on_each_member's_sign": {"agree": 7, "disagree": 0}, "on_each_pair's_order": {"agree": 6, "disagree": 0, "too_close_to_tell": 15}, "mean_difference": 42.2, "mean_absolute_difference_as_percent_of_the_mean_size": 85.5, "mean_absolute_difference_in_changes_between_members_as_percent_of_their_mean_size": null}, "HSE06 against r²SCAN+rVV10": {"on_each_member's_sign": {"agree": 7, "disagree": 0}, "on_each_pair's_order": {"agree": 6, "disagree": 0, "too_close_to_tell": 15}, "mean_difference": 104.0, "mean_absolute_difference_as_percent_of_the_mean_size": 209.8, "mean_absolute_difference_in_changes_between_members_as_percent_of_their_mean_size": null}}}, {"quantity": "the wurtzite phase's gap, in eV", "methods_and_checks": ["DFT, from structures that the learned potential PET-MAD proposed. Each semilocal functional has its own relaxations, and any other method is a single point on those of r²SCAN+rVV10. The gap counts a defect's level. The nearest checks against measurements follow. The HSE06 gap, against AlScN, AlBN, AlYN and ZnMgO films: 12% off on 13 values (mark 10%); the changes are 39% off; 7 of 8 go the right way. This missed our marks."], "members": [{"member": "in quasi-random arrangement 1", "r²SCAN+rVV10": 1.83, "r²SCAN": 1.87, "PBEsol": 1.29, "LDA": 1.4, "HSE06": 3.15}, {"member": "in quasi-random arrangement 2", "r²SCAN+rVV10": 1.82, "r²SCAN": 1.86, "PBEsol": 1.29, "LDA": 1.39, "HSE06": 3.14}, {"member": "in quasi-random arrangement 3", "r²SCAN+rVV10": 1.77, "r²SCAN": 1.81, "PBEsol": 1.24, "LDA": 1.34, "HSE06": 3.09}, {"member": "in quasi-random arrangement 4", "r²SCAN+rVV10": 1.82, "r²SCAN": 1.86, "PBEsol": 1.28, "LDA": 1.39, "HSE06": 3.14}, {"member": "filling adjacent basal planes in turn", "r²SCAN+rVV10": 1.66, "r²SCAN": 1.7, "PBEsol": 1.14, "LDA": 1.24, "HSE06": 2.98}, {"member": "confined to every second basal plane", "r²SCAN+rVV10": 1.76, "r²SCAN": 1.8, "PBEsol": 1.23, "LDA": 1.34, "HSE06": 3.08}, {"member": "filling whole columns along c", "r²SCAN+rVV10": 1.8, "r²SCAN": 1.84, "PBEsol": 1.27, "LDA": 1.37, "HSE06": 3.12}], "agreement": {"margin": 0.03, "all methods": {"on_each_member's_sign": {"agree": 7, "disagree": 0}, "on_each_pair's_order": {"agree": 12, "disagree": 0, "too_close_to_tell": 9}}, "r²SCAN against r²SCAN+rVV10": {"on_each_member's_sign": {"agree": 7, "disagree": 0}, "on_each_pair's_order": {"agree": 13, "disagree": 0, "too_close_to_tell": 8}, "mean_difference": 0.04, "mean_absolute_difference_as_percent_of_the_mean_size": 2.2, "mean_absolute_difference_in_changes_between_members_as_percent_of_their_mean_size": 0.0}, "PBEsol against r²SCAN+rVV10": {"on_each_member's_sign": {"agree": 7, "disagree": 0}, "on_each_pair's_order": {"agree": 13, "disagree": 0, "too_close_to_tell": 8}, "mean_difference": -0.531, "mean_absolute_difference_as_percent_of_the_mean_size": 29.9, "mean_absolute_difference_in_changes_between_members_as_percent_of_their_mean_size": 11.8}, "LDA against r²SCAN+rVV10": {"on_each_member's_sign": {"agree": 7, "disagree": 0}, "on_each_pair's_order": {"agree": 12, "disagree": 0, "too_close_to_tell": 9}, "mean_difference": -0.427, "mean_absolute_difference_as_percent_of_the_mean_size": 24.0, "mean_absolute_difference_in_changes_between_members_as_percent_of_their_mean_size": 7.4}, "HSE06 against r²SCAN+rVV10": {"on_each_member's_sign": {"agree": 7, "disagree": 0}, "on_each_pair's_order": {"agree": 13, "disagree": 0, "too_close_to_tell": 8}, "mean_difference": 1.32, "mean_absolute_difference_as_percent_of_the_mean_size": 74.2, "mean_absolute_difference_in_changes_between_members_as_percent_of_their_mean_size": 0.0}}}, {"quantity": "the barrier to uniform reversal by the layered hexagonal structure, in meV per formula unit", "methods_and_checks": ["DFT, from structures that the learned potential PET-MAD proposed. Each semilocal functional has its own relaxations, and any other method is a single point on those of r²SCAN+rVV10. A barrier is its top over the starting state, so it leaves out the larger climb from any lower structure on the way. Barriers have no measured values. The nearest checks against measurements follow, for r²SCAN+rVV10. The steepest slope of a uniform reversal's energy against its polarisation, in stress-free cells, against alloy films' coercive fields: 4.0 times as large on 9 values (mark 50%). This missed our marks. In clamped AlScN it's 6 times. Films switch by nuclei and moving walls. That slope's relative changes, against those of coercive fields: the changes are 39% off; 12 of 14 go the right way. This met our marks."], "members": [{"member": "in quasi-random arrangement 1", "r²SCAN+rVV10": 63.9, "r²SCAN": 73.5, "PBEsol": 74.2, "LDA": 72.1, "HSE06": 84.4}, {"member": "in quasi-random arrangement 2", "r²SCAN+rVV10": 63.9, "r²SCAN": 73.5, "PBEsol": 74.2, "LDA": 72.2, "HSE06": 84.5}, {"member": "in quasi-random arrangement 3", "r²SCAN+rVV10": 62.3, "r²SCAN": 72.1, "PBEsol": 72.8, "LDA": 70.6, "HSE06": 83.2}, {"member": "in quasi-random arrangement 4", "r²SCAN+rVV10": 63.9, "r²SCAN": 73.6, "PBEsol": 74.3, "LDA": 72.2, "HSE06": 84.5}, {"member": "filling adjacent basal planes in turn", "r²SCAN+rVV10": 64.3, "r²SCAN": 73.3, "PBEsol": 73.0, "LDA": 71.1, "HSE06": 83.9}, {"member": "confined to every second basal plane", "r²SCAN+rVV10": 65.1, "r²SCAN": 74.4, "PBEsol": 74.2, "LDA": 72.3, "HSE06": 85.5}, {"member": "filling whole columns along c", "r²SCAN+rVV10": 68.4, "r²SCAN": 77.7, "PBEsol": 77.7, "LDA": 76.3, "HSE06": 88.5}], "agreement": {"margin": 2.0, "all methods": {"on_each_member's_sign": {"agree": 7, "disagree": 0}, "on_each_pair's_order": {"agree": 6, "disagree": 0, "too_close_to_tell": 15}}, "r²SCAN against r²SCAN+rVV10": {"on_each_member's_sign": {"agree": 7, "disagree": 0}, "on_each_pair's_order": {"agree": 7, "disagree": 0, "too_close_to_tell": 14}, "mean_difference": 9.47, "mean_absolute_difference_as_percent_of_the_mean_size": 14.7, "mean_absolute_difference_in_changes_between_members_as_percent_of_their_mean_size": 16.6}, "PBEsol against r²SCAN+rVV10": {"on_each_member's_sign": {"agree": 7, "disagree": 0}, "on_each_pair's_order": {"agree": 6, "disagree": 0, "too_close_to_tell": 15}, "mean_difference": 9.8, "mean_absolute_difference_as_percent_of_the_mean_size": 15.2, "mean_absolute_difference_in_changes_between_members_as_percent_of_their_mean_size": 42.7}, "LDA against r²SCAN+rVV10": {"on_each_member's_sign": {"agree": 7, "disagree": 0}, "on_each_pair's_order": {"agree": 6, "disagree": 0, "too_close_to_tell": 15}, "mean_difference": 7.86, "mean_absolute_difference_as_percent_of_the_mean_size": 12.2, "mean_absolute_difference_in_changes_between_members_as_percent_of_their_mean_size": 33.6}, "HSE06 against r²SCAN+rVV10": {"on_each_member's_sign": {"agree": 7, "disagree": 0}, "on_each_pair's_order": {"agree": 7, "disagree": 0, "too_close_to_tell": 14}, "mean_difference": 20.4, "mean_absolute_difference_as_percent_of_the_mean_size": 31.6, "mean_absolute_difference_in_changes_between_members_as_percent_of_their_mean_size": 24.2}}}, {"quantity": "the barrier on the lowest free path found, in meV per formula unit", "methods_and_checks": ["DFT, from structures that the learned potential PET-MAD proposed. Each semilocal functional has its own relaxations, and any other method is a single point on those of r²SCAN+rVV10. A barrier is its top over the starting state, so it leaves out the larger climb from any lower structure on the way. On a free path the rows of atoms needn't reverse in step, so its barrier depends on the cell's size. The main method is r²SCAN+rVV10. The other methods have only the saddle that is highest in the main one. Barriers have no measured values. The nearest checks against measurements follow, for r²SCAN+rVV10. The steepest slope of a uniform reversal's energy against its polarisation, in stress-free cells, against alloy films' coercive fields: 4.0 times as large on 9 values (mark 50%). This missed our marks. In clamped AlScN it's 6 times. Films switch by nuclei and moving walls. That slope's relative changes, against those of coercive fields: the changes are 39% off; 12 of 14 go the right way. This met our marks."], "members": [{"member": "in quasi-random arrangement 1", "r²SCAN+rVV10": 61.8, "r²SCAN": 57.7, "PBEsol": 56.0, "LDA": 62.5, "HSE06": 53.0}, {"member": "in quasi-random arrangement 2", "r²SCAN+rVV10": 61.5, "r²SCAN": 57.1, "PBEsol": 55.3, "LDA": 61.7, "HSE06": 51.9}, {"member": "in quasi-random arrangement 3", "r²SCAN+rVV10": 60.2, "r²SCAN": 55.7, "PBEsol": 53.8, "LDA": 60.3, "HSE06": 50.3}, {"member": "in quasi-random arrangement 4", "r²SCAN+rVV10": 60.5, "r²SCAN": 56.0, "PBEsol": 54.4, "LDA": 61.0, "HSE06": 50.4}, {"member": "filling adjacent basal planes in turn", "r²SCAN+rVV10": 61.5, "r²SCAN": 57.6, "PBEsol": 55.4, "LDA": 61.4, "HSE06": 53.3}, {"member": "confined to every second basal plane", "r²SCAN+rVV10": 60.9, "r²SCAN": 56.4, "PBEsol": 54.4, "LDA": 60.8, "HSE06": 51.0}, {"member": "filling whole columns along c", "r²SCAN+rVV10": 61.6, "r²SCAN": 57.2, "PBEsol": 55.3, "LDA": 61.6, "HSE06": 51.9}], "agreement": {"margin": 2.0, "all methods": {"on_each_member's_sign": {"agree": 7, "disagree": 0}, "on_each_pair's_order": {"agree": 0, "disagree": 0, "too_close_to_tell": 21}}, "r²SCAN against r²SCAN+rVV10": {"on_each_member's_sign": {"agree": 7, "disagree": 0}, "on_each_pair's_order": {"agree": 0, "disagree": 0, "too_close_to_tell": 21}, "mean_difference": -4.33, "mean_absolute_difference_as_percent_of_the_mean_size": 7.1, "mean_absolute_difference_in_changes_between_members_as_percent_of_their_mean_size": null}, "PBEsol against r²SCAN+rVV10": {"on_each_member's_sign": {"agree": 7, "disagree": 0}, "on_each_pair's_order": {"agree": 0, "disagree": 0, "too_close_to_tell": 21}, "mean_difference": -6.2, "mean_absolute_difference_as_percent_of_the_mean_size": 10.1, "mean_absolute_difference_in_changes_between_members_as_percent_of_their_mean_size": null}, "LDA against r²SCAN+rVV10": {"on_each_member's_sign": {"agree": 7, "disagree": 0}, "on_each_pair's_order": {"agree": 0, "disagree": 0, "too_close_to_tell": 21}, "mean_difference": 0.186, "mean_absolute_difference_as_percent_of_the_mean_size": 0.4, "mean_absolute_difference_in_changes_between_members_as_percent_of_their_mean_size": null}, "HSE06 against r²SCAN+rVV10": {"on_each_member's_sign": {"agree": 7, "disagree": 0}, "on_each_pair's_order": {"agree": 0, "disagree": 0, "too_close_to_tell": 21}, "mean_difference": -9.46, "mean_absolute_difference_as_percent_of_the_mean_size": 15.5, "mean_absolute_difference_in_changes_between_members_as_percent_of_their_mean_size": null}}}, {"quantity": "the polarisation that reverses by the layered hexagonal structure, in μC/cm²", "methods_and_checks": ["DFT, from structures that the learned potential PET-MAD proposed. Each semilocal functional has its own relaxations, and any other method is a single point on those of r²SCAN+rVV10. The nearest checks against measurements follow, for r²SCAN+rVV10. The polarisation, against the remanent one of AlScN, AlBN, AlYN, AlGdN, GaScN and ZnMgO films: 7% off on 15 values (mark 10%); the changes are 37% off; 6 of 6 go the right way. This met our marks."], "members": [{"member": "in quasi-random arrangement 1", "r²SCAN+rVV10": 83.3, "r²SCAN": 82.9, "PBEsol": 83.4, "LDA": 85.9}, {"member": "in quasi-random arrangement 2", "r²SCAN+rVV10": 83.3, "r²SCAN": 82.9, "PBEsol": 83.4, "LDA": 85.8}, {"member": "in quasi-random arrangement 3", "r²SCAN+rVV10": 83.3, "r²SCAN": 82.9, "PBEsol": 83.4, "LDA": 85.8}, {"member": "in quasi-random arrangement 4", "r²SCAN+rVV10": 83.3, "r²SCAN": 82.9, "PBEsol": 83.4, "LDA": 85.8}, {"member": "filling adjacent basal planes in turn", "r²SCAN+rVV10": 82.7, "r²SCAN": 82.3, "PBEsol": 82.7, "LDA": 84.9}, {"member": "confined to every second basal plane", "r²SCAN+rVV10": 83.1, "r²SCAN": 82.7, "PBEsol": 83.1, "LDA": 85.4}, {"member": "filling whole columns along c", "r²SCAN+rVV10": 83.4, "r²SCAN": 82.9, "PBEsol": 83.5, "LDA": 85.8}], "agreement": {"margin": 0.3, "all methods": {"on_each_member's_sign": {"agree": 7, "disagree": 0}, "on_each_pair's_order": {"agree": 6, "disagree": 0, "too_close_to_tell": 15}}, "r²SCAN against r²SCAN+rVV10": {"on_each_member's_sign": {"agree": 7, "disagree": 0}, "on_each_pair's_order": {"agree": 6, "disagree": 0, "too_close_to_tell": 15}, "mean_difference": -0.414, "mean_absolute_difference_as_percent_of_the_mean_size": 0.5, "mean_absolute_difference_in_changes_between_members_as_percent_of_their_mean_size": null}, "PBEsol against r²SCAN+rVV10": {"on_each_member's_sign": {"agree": 7, "disagree": 0}, "on_each_pair's_order": {"agree": 6, "disagree": 0, "too_close_to_tell": 15}, "mean_difference": 0.0714, "mean_absolute_difference_as_percent_of_the_mean_size": 0.1, "mean_absolute_difference_in_changes_between_members_as_percent_of_their_mean_size": null}, "LDA against r²SCAN+rVV10": {"on_each_member's_sign": {"agree": 7, "disagree": 0}, "on_each_pair's_order": {"agree": 6, "disagree": 0, "too_close_to_tell": 15}, "mean_difference": 2.43, "mean_absolute_difference_as_percent_of_the_mean_size": 2.9, "mean_absolute_difference_in_changes_between_members_as_percent_of_their_mean_size": null}}}]}